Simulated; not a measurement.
{"formula": "YCrSb3", "space_group": "Pbcm", "property": "relaxed structure and formation energy", "method": {"name": "r²SCAN", "program": "dft", "known_error": "On magnetic metals in our tests, it missed measured formation enthalpies by 0.08 eV per atom and volumes by 2% on average. Its competing phases and elements may have used any of our builds. Put on one zero, their energies agreed within 0.13 meV per atom in nine of ten, but about one magnetic run in fifty ended in another state."}, "notes": ["A learned potential took the relaxation's first steps, and DFT finished it. No distortion of lower symmetry was looked for, except any that an order of spins or orbitals brings, so the crystal may be unstable against one.", "The values with spin–orbit coupling rest on a further run, with no atom moved and the spins started along c. All the others leave it out.", "The hull is built from a list of measured and predicted phases of these elements, in the same method. Most of those were relaxed by a learned potential and then loosely by DFT, which in a few left the potential's cell as it was.", "In our tests the cohesive energies of 22 transition metals missed by 0.4 eV per atom on average, and a compound carries its elements' errors in proportion.", "The states at the Fermi level are averaged over about 0.1 eV.", "A label such as Sb1 counts that element's sites, in the structure's order.", "Our list of phases has no other structure of this formula, so none was compared.", "r²SCAN puts the magnetic metals Cr, Fe and Co too low in energy beside many of their compounds, so one that has been made can seem unstable, most of all where that element is among its competing phases. In our tests, the formation energies of CoSb, Co₂P, Zr₂Co, HfCo₂, FeGe, FeSi and Cr₃Si lay about 0.1 to 0.2 eV per atom above measured ones, but those of Pt's alloys with Cr or Fe (CrPt₃, FePt, FePt₃ and Fe₃Pt) lay about as far below.", "r²SCAN can give a metal moments that are too large, or that the real one lacks, and can choose the wrong order."], "caution": "Some of these results are doubtful; see the notes after them.", "values": {"formation_energy_eV_per_atom": -0.547, "energy_above_hull_meV_per_atom": 72, "cohesive_energy_eV_per_atom": 3.6, "band_gap_eV": 0.0, "states_at_fermi_level_per_eV_per_atom": 0.39, "unenhanced_sommerfeld_coefficient_mJ_per_K2_per_mol_of_atoms": 0.93, "density_g_per_cm3": 6.9, "volume_Å3_per_atom": 24.36, "magnetic_order": "antiferromagnetic", "kind_of_order_is_decided_in_this_method": true, "net_moment_μB_per_formula_unit": 0.0, "formation_energy_with_spin_orbit_eV_per_atom": -0.547, "band_gap_with_spin_orbit_eV": 0.0, "states_at_fermi_level_with_spin_orbit_per_eV_per_atom": 0.4, "dimensions_of_bonding": 3, "is_polar": false, "nearest_neighbours_Å": {"Cr–Sb": 2.73, "Sb–Sb": 3.04, "Y–Sb": 3.22}, "neighbours": {"Y": "9 Sb at 3.22 to 3.35 Å and 2 Cr at 3.56 Å", "Cr": "6 Sb (2 at 2.73, 2 at 2.74 and 2 at 2.79 Å), 2 Cr at 3.04 Å and 2 Y at 3.56 Å", "Sb1": "4 Sb (2 at 3.04 and 2 at 3.11 Å) and 4 Y at 3.25 Å", "Sb2": "2 Cr at 2.79 Å (66° apart), 1 Sb at 3.20 Å and 4 Y (2 at 3.22, 1 at 3.23 and 1 at 3.35 Å)", "Sb3": "4 Cr (2 at 2.73 and 2 at 2.74 Å), 1 Sb at 3.20 Å and 1 Y at 3.23 Å"}, "lowest_mixture_of_other_formulas": [{"formula": "CrSb", "space_group": "P6_3/mmc", "share_of_atoms": 0.4, "formation_energy_eV_per_atom": -0.147, "structure_is_from": "the Materials Project"}, {"formula": "YSb", "space_group": "Fm-3m", "share_of_atoms": 0.4, "formation_energy_eV_per_atom": -1.399, "structure_is_from": "the Materials Project"}, {"formula": "Sb", "share_of_atoms": 0.2}], "energy_above_that_mixture_meV_per_atom": 72}, "structure": {"cell": {"a": 12.897, "b": 6.222, "c": 6.071}, "sites": [["Y", "4d", 0.1873, 0.0081, 0.25], ["Cr", "4c", 0.596, 0.25, 0], ["Sb", "4c", 0.9974, 0.25, 0], ["Sb", "4d", 0.27, 0.4976, 0.25], ["Sb", "4d", 0.4328, 0.11, 0.25]], "relaxed_in": "r²SCAN", "before_relaxation": {"source": "a guess, made by putting other elements into another crystal's structure, and relaxing or resizing it with learned potentials", "space_group": "Pbcm", "cell": {"a": 12.849, "b": 6.238, "c": 6.122}, "sites": [["Y", "4d", 0.1866, 0.0085, 0.25], ["Cr", "4c", 0.5951, 0.25, 0], ["Sb", "4c", 0.9968, 0.25, 0], ["Sb", "4d", 0.2699, 0.5011, 0.25], ["Sb", "4d", 0.4326, 0.1075, 0.25]]}}, "notes_on_the_results": {"notes": ["The formation energy is relative to hcp Y (ferromagnetic in r²SCAN, unlike the real metal; the moments lower that metal by about 40 meV per Y atom), antiferromagnetic bcc Cr and rhombohedral Sb.", "The relaxed crystal is itself among the listed phases, one built by analogy with a form of CeCrSb₃.", "In its magnetic order, a distortion shifts atoms by up to 0.08 Å, which is averaged out in the structure that is given."]}, "run_times": {"relaxation_and_ground_state": ["The learned potential PET-OMat, first guess at the structure, which DFT may not use (20 atoms): 12 s on 4 vCPUs (AMD EPYC).", "r²SCAN single point (20 atoms, 24 k-points, spin-polarised): 19 s on 4 vCPUs (Intel Xeon).", "r²SCAN single point, 24 runs (spin-polarised): from 16 s (20 atoms, 100 k-points, light settings) to 2.6 min (40 atoms, 96 k-points) on 16 vCPUs (Intel Xeon), summing to 27 min.", "r²SCAN relaxation, 4 runs (spin-polarised): from 83 s (20 atoms, 100 k-points, 7 steps) to 8.8 min (40 atoms, 96 k-points, 6 steps) on 16 vCPUs (Intel Xeon), summing to 17 min.", "r²SCAN single point with band energies (40 atoms, 96 k-points, bands at 63 k-points, spin-polarised): 6.2 min on 16 vCPUs (Intel Xeon).", "r²SCAN single point with density of states (40 atoms, 32 k-points, 256-point k-mesh for the density of states, spin-polarised): 3.0 min on 16 vCPUs (Intel Xeon).", "r²SCAN+SOC single point with density of states (40 atoms, 32 k-points, 256-point k-mesh for the density of states): 11 min on 16 vCPUs (Intel Xeon).", "Together these used 17 vCPU-hours."]}}